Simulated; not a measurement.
{"formula": "Na2YMnO4", "space_group": "C2/c", "property": "refractive index and optical absorption", "method": {"name": "r²SCAN+U by independent particles, moved to HSE06's gap, without excitons, local fields, phonons or spin–orbit coupling", "program": "dft", "known_error": "We have no test on magnets, and in our tests on 54 other crystals with direct gaps over 1.2 eV, it missed the refractive index measured below the gap by 3% on average."}, "notes": ["In a magnet one shift for all transitions is crude, and those within an ion's own shell, which colour many such crystals, are missing.", "The onsets share the error of HSE06's gap. In our tests on 44 magnetic insulators of 3d metals, HSE06 missed the measured gap, mostly an edge of absorption, by 0.7 eV on average, and was usually too wide.", "The remaining notes are on the crystal's structure and ground state.", "In our tests on oxides, the gap in r²SCAN with a U missed measured ones by 0.5 eV on average, and was about as often too wide as too narrow.", "r²SCAN+U can choose the wrong magnetic order, or give one to a crystal that really has none."], "values": {"refractive_index_at_long_wavelengths": 1.88, "electronic_permittivity": 3.54, "refractive_index_at_589_nm": 1.93, "refractive_index_at_589_nm_by_polarisation": {"perpendicular to the ab plane": 1.81, "along b": 1.96, "along a": 2.01}, "birefringence_at_long_wavelengths": 0.176, "birefringence_at_589_nm": 0.202, "abbe_number": 26, "onset_of_direct_absorption_at_1_per_μm_eV": 3.91, "onset_above_band_gap_eV": 0.07, "onset_of_direct_absorption_at_10_per_μm_eV": 4.09, "direct_absorption_at_589_nm_per_μm": 0, "efficiency_of_an_ideal_solar_cell_0.5_μm_thick_by_direct_absorption_percent": 0.1}, "structure": {"cell": {"a": 9.07, "b": 8.944, "c": 6.571, "beta": 132.38}, "sites": [["Na", "4a", 0, 0, 0], ["Na", "4c", 0.25, 0.25, 0], ["Y", "4d", 0.25, 0.25, 0.5], ["Mn", "4b", 0, 0.5, 0], ["O", "8f", 0.011, 0.2774, 0.0308], ["O", "8f", 0.2232, 0.4964, 0.5174]], "relaxed_in": "r²SCAN+U (U = 1.7 eV on Mn)", "starting_structure": "a calculated one from the Alexandria database"}, "ground_state": {"method": "r²SCAN+U", "program": "dft", "energy_above_hull_meV_per_atom": 70, "magnetic_order": "antiferromagnetic"}, "notes_on_the_results": {"notes": ["Every transition is moved up by 1.39 eV, which makes the least direct gap 3.90 eV, as in HSE06. The band gap in HSE06 is 3.84 eV, and without phonons nothing is absorbed between the two.", "The transition across r²SCAN+U's least direct gap is weak: its Kane energy 2|p|²/m is 0.06 eV, as a mean over polarisations. The first transition at that point whose mean Kane energy is 1 eV or more lies 2.75 eV higher.", "Some polarisation reaches 1 per μm at 3.90 eV, and at 4.05 eV all of them do, a spread of 0.15 eV. The first polarisation lies along c and the last along b, 90° apart.", "Up to 11 eV, the mean ε₂, smoothed by 0.1 eV, has 5 peaks, of which the lowest in energy and the most prominent are 0.52 at 4.1 eV, 2.3 at 5.2 eV, 3.9 at 6.6 eV and 3.5 at 9.2 eV."]}, "run_times": {"this_property": ["HSE06 single point with band energies (32 atoms, 24 k-points, bands at 6 k-points, spin-polarised): 2.1 min on 16 vCPUs (Intel Xeon).", "r²SCAN+U single point with independent-particle optics (32 atoms, 96 k-points, 48-point k-mesh for the optics, 264 bands, k·p interpolation between the k-points, spin-polarised): 3.6 min on 16 vCPUs (Intel Xeon).", "r²SCAN+U single point with independent-particle optics (32 atoms, 96 k-points, 1 k-point for the optics, 88 empty bands, spin-polarised): 64 s on 16 vCPUs (Intel Xeon).", "Together these used 1.8 vCPU-hours."]}}